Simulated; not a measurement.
{"formula": "LaYIn2Se4", "space_group": "P2/m", "property": "electric field gradients and quadrupole couplings", "method": {"name": "r²SCAN+rVV10", "program": "dft", "known_error": "In our tests on 74 crystals, 83 quadrupole couplings of various elements lay typically 10% from the measured ones, and within 25% four times in five, though small ones can be far off."}, "notes": ["The gradients are for atoms at rest. Vzz is the tensor's principal value of largest size. A coupling is the size of eQVzz/h, for the isotope's tabulated quadrupole moment Q (Stone, IAEA, INDC(NDS)-0833, 2021). A site's number counts its element's sites in the structure's order.", "Spin–orbit coupling is left out, which can move the gradients at and beside In. In our tests it moved some heavy elements' by next to nothing, and Bi's in Bi₂Se₃ by over half."], "caution": "The crystal's structure or ground state is in some doubt; see the notes after the results.", "values": {"sites": {"La": {"Vzz_1e21_V_per_m2": 3.2, "asymmetry": 0.71, "isotope": "139La", "quadrupole_coupling_size_MHz": 15.9, "highest_NQR_line_MHz": 3.23}, "Y": {"Vzz_1e21_V_per_m2": 1.15, "asymmetry": 0.2}, "In1": {"Vzz_1e21_V_per_m2": -1.79, "asymmetry": 0.06, "Vzz_axis": "at 47° to its shortest bond (to Se)", "isotope": "115In", "quadrupole_coupling_size_MHz": 33.4, "highest_NQR_line_MHz": 5.56}, "In2": {"Vzz_1e21_V_per_m2": -1.98, "asymmetry": 0.02, "Vzz_axis": "at 43° to its shortest bond (to Se)", "isotope": "115In", "quadrupole_coupling_size_MHz": 37.0, "highest_NQR_line_MHz": 6.17}, "Se1": {"Vzz_1e21_V_per_m2": -3.12, "asymmetry": 0.69}, "Se2": {"Vzz_1e21_V_per_m2": 3.9, "asymmetry": 0.65}}}, "structure": {"cell": {"a": 7.338, "b": 4.226, "c": 8.017, "beta": 107.63}, "sites": [["La", "1a", 0, 0, 0], ["Y", "1e", 0.5, 0.5, 0], ["In", "1f", 0, 0.5, 0.5], ["In", "1g", 0.5, 0, 0.5], ["Se", "2m", 0.274, 0, 0.7883], ["Se", "2n", 0.2509, 0.5, 0.2168]], "relaxed_in": "r²SCAN+rVV10", "starting_structure": "a calculated one from the Alexandria database"}, "ground_state": {"method": "r²SCAN+rVV10", "program": "dft", "energy_above_hull_meV_per_atom": 87, "magnetic_order": "none"}, "notes_on_the_results": {"notes": ["By Löwdin's projections, In1's p orbital along the axis of Vzz holds 0.34 electrons, and the two across it 0.30 each on average; In2's p orbital along the axis of Vzz holds 0.37 electrons, and the two across it 0.32 each on average. These counts move charge from anions to cations, so they compare only between sites with like neighbours, and to about 0.03 electron. In our tests an imbalance of under 0.2 electron followed the gradient poorly.", "The remaining notes are on the crystal's structure and ground state.", "At its size, the gap in r²SCAN+rVV10 is typically 20 to 40% too narrow, by our tests, and can be under half the real one."]}, "run_times": {"this_property": ["r²SCAN+rVV10 single point with electric field gradients (8 atoms, 168 k-points): 24 s on 4 vCPUs (AMD EPYC).", "r²SCAN+rVV10 single point (8 atoms, 168 k-points): 32 s on 4 vCPUs (AMD EPYC).", "Together these used 3.7 vCPU-minutes."]}}